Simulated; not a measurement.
{"formula": "C15H13ClO5", "space_group": "P-1", "property": "relaxed structure and formation energy", "method": {"name": "r²SCAN+rVV10", "program": "dft", "known_error": "On molecular and organic crystals with hydrogen in our tests, none with a Hubbard U, it put 14 formation energies 0.1 eV per atom below their measured enthalpies, and made volumes 5% too small, on average. Its competing phases and elements may have used any of our builds. Put on one zero, their energies agreed within 0.13 meV per atom in nine of ten, but about one magnetic run in fifty ended in another state."}, "notes": ["The hull is built from a list of measured and predicted phases of these elements, in the same method. Most of those were relaxed by a learned potential and then loosely by DFT, which in a few left the potential's cell as it was.", "The formation energy leaves out zero-point energy, which matters with so much hydrogen.", "The cohesive energy is relative to free atoms, and not to free molecules.", "An organic compound can lie far above the hull and still keep, since its bonds change only over high barriers.", "The groups are judged by their atoms' distances, and leave out bonds to metals.", "A label such as C1 counts that element's sites, in the structure's order.", "The formation energy is relative to graphite, H₂ molecules, O₂ molecules and Cl₂ molecules.", "Our list of phases has no other structure of this formula, so none was compared.", "In a crystal of molecules, the gap in r²SCAN+rVV10 was typically 35 to 45% narrower than by G₀W₀ in our tests."], "structure": {"cell": {"a": 6.831, "b": 8.988, "c": 10.893, "alpha": 99.4, "beta": 93.83, "gamma": 94.55}, "sites": [["C", "2i", 0.156, 0.3571, 0.4052], ["C", "2i", 0.1711, 0.268, 0.1748], ["C", "2i", 0.1836, 0.2374, 0.2965], ["C", "2i", 0.2004, 0.1593, 0.074], ["C", "2i", 0.2038, 0.2906, 0.7514], ["C", "2i", 0.2264, 0.0927, 0.3141], ["C", "2i", 0.2436, 0.0138, 0.0917], ["C", "2i", 0.2572, 0.9828, 0.2139], ["C", "2i", 0.2708, 0.9009, 0.985], ["C", "2i", 0.291, 0.7474, 0.9648], ["C", "2i", 0.2989, 0.8294, 0.7835], ["C", "2i", 0.2986, 0.8632, 0.6571], ["C", "2i", 0.3097, 0.7009, 0.8356], ["C", "2i", 0.3314, 0.5445, 0.7733], ["C", "2i", 0.3285, 0.7677, 0.4475], ["H", "2i", 0.066, 0.3115, 0.4719], ["H", "2i", 0.0849, 0.451, 0.375], ["H", "2i", 0.0731, 0.2289, 0.7762], ["H", "2i", 0.1353, 0.3791, 0.1591], ["H", "2i", 0.1884, 0.1861, 0.9806], ["H", "2i", 0.2103, 0.2746, 0.6508], ["H", "2i", 0.2367, 0.066, 0.4079], ["H", "2i", 0.1864, 0.8026, 0.4166], ["H", "2i", 0.2985, 0.4027, 0.4543], ["H", "2i", 0.2948, 0.8728, 0.2305], ["H", "2i", 0.3364, 0.2531, 0.7932], ["H", "2i", 0.3587, 0.6611, 0.3928], ["H", "2i", 0.4445, 0.8563, 0.4413], ["O", "2i", 0.188, 0.4482, 0.8008], ["O", "2i", 0.2739, 0.9487, 0.873], ["O", "2i", 0.2761, 0.9876, 0.6311], ["O", "2i", 0.3251, 0.7411, 0.5741], ["O", "2i", 0.4621, 0.5077, 0.7087], ["Cl", "2i", 0.2953, 0.6297, 0.0731]], "relaxed_in": "r²SCAN+rVV10", "before_relaxation": {"source": "a measured one from the Crystallography Open Database", "space_group": "P-1", "cell": {"a": 7.17, "b": 9.128, "c": 11.218, "alpha": 98.83, "beta": 90.91, "gamma": 92.8}, "sites": [["C", "2i", 0.1466, 0.3507, 0.3953], ["C", "2i", 0.1682, 0.2635, 0.1715], ["C", "2i", 0.1769, 0.233, 0.288], ["C", "2i", 0.1981, 0.1565, 0.0737], ["C", "2i", 0.2012, 0.3116, 0.7531], ["C", "2i", 0.2177, 0.0913, 0.3039], ["C", "2i", 0.2408, 0.0139, 0.0897], ["C", "2i", 0.2508, 0.9837, 0.2076], ["C", "2i", 0.2711, 0.9022, 0.9854], ["C", "2i", 0.2932, 0.7534, 0.9646], ["C", "2i", 0.304, 0.8345, 0.7887], ["C", "2i", 0.3069, 0.8693, 0.665], ["C", "2i", 0.3142, 0.7087, 0.8395], ["C", "2i", 0.3382, 0.5538, 0.7786], ["C", "2i", 0.3448, 0.7678, 0.4619], ["H", "2i", 0.0713, 0.3088, 0.4528], ["H", "2i", 0.0843, 0.4313, 0.369], ["H", "2i", 0.0916, 0.2586, 0.7754], ["H", "2i", 0.1414, 0.3586, 0.1585], ["H", "2i", 0.1897, 0.1801, 0.9961], ["H", "2i", 0.2086, 0.298, 0.6668], ["H", "2i", 0.2231, 0.0677, 0.3816], ["H", "2i", 0.2249, 0.7909, 0.4326], ["H", "2i", 0.2651, 0.3869, 0.4322], ["H", "2i", 0.2803, 0.8895, 0.2213], ["H", "2i", 0.3101, 0.2745, 0.7867], ["H", "2i", 0.3839, 0.6782, 0.4148], ["H", "2i", 0.4342, 0.8477, 0.4555], ["O", "2i", 0.1914, 0.4674, 0.7988], ["O", "2i", 0.2764, 0.9525, 0.8759], ["O", "2i", 0.2921, 0.9901, 0.6384], ["O", "2i", 0.3315, 0.7473, 0.587], ["O", "2i", 0.4693, 0.5118, 0.7229], ["Cl", "2i", 0.3013, 0.6365, 0.0699]]}}, "values": {"formation_energy_eV_per_atom": -0.289, "energy_above_hull_meV_per_atom": 255, "cohesive_energy_eV_per_atom": 5.04, "band_gap_eV": 2.54, "gap_is_direct": false, "least_direct_gap_eV": 2.59, "density_g_per_cm3": 1.56, "volume_Å3_per_atom": 9.64, "magnetic_order": "none", "covalent_groups_of_non_metals_per_formula_unit": {"C15H13ClO5": 1}, "dimensions_of_bonding": 0, "is_polar": false, "nearest_neighbours_Å": {"C–H": 1.08, "C–O": 1.21, "C–C": 1.37, "C–Cl": 1.71}, "neighbours": {"C1": "3 H at 1.09 Å and 1 C at 1.50 Å", "C2, C4, C6 and C8": "1 H at 1.08 to 1.09 Å and 2 C at 1.38 to 1.40 Å (C–C–C 120 to 122°)", "C3, C7 and C13": "3 C at 1.37 to 1.50 Å", "C5 and C15": "3 H at 1.08 to 1.09 Å and 1 O at 1.44 to 1.45 Å", "C9 and C11": "1 O at 1.36 Å and 2 C at 1.37 to 1.46 Å", "C10": "2 C at 1.38 and 1.42 Å (108° apart) and 1 Cl at 1.71 Å", "C12 and C14": "2 O at 1.21 to 1.34 Å and 1 C at 1.46 to 1.48 Å", "H1, H2, H3, H4, H5, H6, H7, H8, H9, H10, H11, H12 and H13": "1 C at 1.08 to 1.09 Å", "O1, O2 and O4": "2 C at 1.34 to 1.45 Å (109 to 115° apart)", "O3 and O5": "1 C at 1.21 to 1.22 Å", "Cl": "1 C at 1.71 Å"}, "lowest_mixture_of_other_formulas": [{"formula": "C", "share_of_atoms": 0.426}, {"formula": "(H3O)Cl·3H2O", "space_group": "P2_1", "share_of_atoms": 0.412, "formation_energy_eV_per_atom": -1.045, "structure_is_by_analogy": true}, {"formula": "H2O", "space_group": "R-3", "share_of_atoms": 0.088, "formation_energy_eV_per_atom": -1.067, "structure_is_from": "the Materials Project"}, {"formula": "CH4", "space_group": "I-43m", "share_of_atoms": 0.073, "formation_energy_eV_per_atom": -0.258, "structure_is_from": "the Materials Project"}], "energy_above_that_mixture_meV_per_atom": 255}, "measured": ["Measured at 298 K: a = 7.170 Å, b = 9.128 Å, c = 11.218 Å, α = 98.83°, β = 90.91° and γ = 92.80° (Ram et al., The Journal of organic chemistry, 2016; COD 4031895). The relaxed volume is 9.5% smaller. In the measured cell, the relaxed fractional coordinates put every atom but H within 0.20 Å of its measured place, and every H within 0.36 Å. A measured place of H is often rough, above all where it was found with X-rays, which hardly see H and put it too near the atom that it is bonded to."], "notes_on_the_results": {"notes": ["DFT reaches this structure both by itself and after a learned potential has taken the relaxation's first steps. No distortion of lower symmetry was looked for, except any that an order of spins or orbitals brings, so the crystal may be unstable against one.", "Its volume ends 10% smaller than in the measured structure from which it began. The calculation leaves out thermal and zero-point expansion.", "The strongest bonds, judged by their lengths, form separate C₁₅H₁₃O₅Cl groups, and the shortest contact between those is H–H at 2.21 Å. Between atoms other than H it is C–O at 2.92 Å.", "No moments survive from a start with parallel spins.", "The band gap is indirect, from the zone-boundary point k = (0.5, 0, −0.5) to the zone-boundary point k = (0, 0.5, −0.5). The least direct gap lies at the zone-boundary point k = (0, 0.5, −0.5). Here k is in the reciprocal axes of the conventional cell."]}, "run_times": {"relaxation_and_ground_state": ["The learned potential PET-MAD, first guess at the structure, which DFT may not use (68 atoms): 55 s on 4 vCPUs (AMD EPYC).", "r²SCAN+rVV10 single point, 2 runs (68 atoms, 18 k-points, spin-polarised): 10 to 21 s each on 16 vCPUs.", "r²SCAN+rVV10 relaxation, 5 runs (68 atoms): from 13 s (12 k-points, 2 steps) to 40 s (12 k-points, 12 steps) on 16 vCPUs, summing to 2.1 min.", "r²SCAN+rVV10 single point with band energies, 2 runs (68 atoms, 18 k-points): 21 s (bands at 96 k-points) and 39 s (bands at 68 k-points) on 16 vCPUs.", "Together these used 61 vCPU-minutes."]}}